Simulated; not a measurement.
{"formula": "Rb3LaU2Se6", "space_group": "C2/m", "property": "refractive index and optical absorption", "method": {"name": "r²SCAN+rVV10 by independent particles, moved to HSE06's gap, without excitons, local fields, phonons or spin–orbit coupling", "program": "dft", "known_error": "In our test on PbTe, whose gap spin–orbit coupling nearly closes, this method falsely made it a solar cell of 28% efficiency."}, "notes": ["Spin–orbit coupling, which is left out, splits a partly filled f shell, and may change the gap and this spectrum markedly.", "The onsets share the error of HSE06's gap. We have no test on such magnets, and in our tests on four magnetic dioxides of actinides HSE06 missed the measured gap by 0.3 eV on average.", "Coordinates of k are in the reciprocal axes of the conventional cell.", "The remaining notes are on the crystal's structure and ground state.", "A partly filled 5f shell has several states in r²SCAN, and a calculation can end in one that is up to 0.1 eV per atom above the lowest, with another gap and another ranking of the magnetic orders.", "The ground state's moments on uranium are the spins alone, without the orbital moments that spin–orbit coupling brings. The real moments on uranium, and their order, may be quite different, or they may vanish.", "r²SCAN puts the filled 5f levels of uranium too high and the empty ones too low, so the real gap may be much wider than r²SCAN's.", "The ground state's two gaps alone don't show whether spin–orbit coupling has inverted the bands.", "With spin–orbit coupling a gap in r²SCAN+rVV10 is usually too narrow, unless the bands are inverted, so it needn't be nearer the real one than the gap without.", "r²SCAN+rVV10 can choose the wrong magnetic order, or give one to a crystal that really has none."], "caution": "Some of these results are doubtful; see the notes after them.", "structure": {"cell": {"a": 7.562, "b": 13.094, "c": 8.3, "beta": 107.68}, "sites": [["Rb", "2a", 0, 0, 0], ["Rb", "4g", 0, 0.3348, 0], ["La", "2d", 0, 0.5, 0.5], ["U", "4h", 0, 0.1667, 0.5], ["Se", "4i", 0.2291, 0, 0.7032], ["Se", "8j", 0.2373, 0.3306, 0.7037]], "relaxed_in": "r²SCAN+rVV10", "starting_structure": "a calculated one from the Alexandria database"}, "values": {"refractive_index_at_long_wavelengths": 2.59, "electronic_permittivity": 6.72, "refractive_index_at_589_nm": 1.88, "refractive_index_at_589_nm_by_polarisation": {"at 20° from b": 1.7, "at 20° from a": 1.73, "perpendicular to the ab plane": 2.22}, "birefringence_at_long_wavelengths": 0.565, "birefringence_at_589_nm": 0.515, "abbe_number": null, "onset_of_direct_absorption_at_1_per_μm_eV": 1.05, "onset_above_band_gap_eV": 0.0, "onset_of_direct_absorption_at_10_per_μm_eV": 1.27, "direct_absorption_at_589_nm_per_μm": 7.5, "efficiency_of_an_ideal_solar_cell_0.5_μm_thick_by_direct_absorption_percent": 31.5}, "ground_state": {"method": "r²SCAN+rVV10", "program": "dft", "energy_above_hull_meV_per_atom": 0, "magnetic_order": "ferromagnetic", "kind_of_order_is_decided_in_this_method": false}, "notes_on_the_results": {"notes": ["Spin–orbit coupling takes much of r²SCAN+rVV10's gap, so this spectrum, which lacks it, may be far from the real one.", "Every transition is moved up by 0.79 eV, which makes the least direct gap 1.05 eV, as in HSE06. That is also its band gap.", "The transition across r²SCAN+rVV10's least direct gap, at the zone-boundary point k = (0, 1, 0), is weak: its Kane energy 2|p|²/m is 0.35 eV, as a mean over polarisations. The first transition at that point whose mean Kane energy is 1 eV or more lies 2.64 eV higher.", "The polarisations' onsets lie close together: their spread, from where one reaches 1 per μm to where all do, is 0.08 eV.", "Up to 8 eV, the mean ε₂, smoothed by 0.1 eV, has peaks of 4.4 at 1.4 eV, 1.7 at 2.5 eV and 5.9 at 5.4 eV.", "Light of 589 nm lies above the direct gap, so the index there is the real part of a complex one, which we haven't tested and which can change fast with the wavelength. The mean index doesn't rise from 656 nm to 486, where it is 2.14 and 2.01, so it has no Abbe number.", "Sunlight (AM1.5G) offers 45.9 mA/cm² above the band gap of 1.05 eV, of which a film 500 nm thick on a mirror, with no reflection at its front, absorbs 45.4. With only the radiative loss of a perfect absorber with that gap, a film's efficiency would be 31.5%. That is as uncertain as the absorption near the edge.", "The shift exceeds the gap that it corrects, so the strength of the absorption near the edge is uncertain. Where that absorption is strong, the index is uncertain too, even at long wavelengths. In a magnet one shift for all transitions is crude, and those within an ion's own shell, which colour many such crystals, are missing. Its magnetic order, with its orbitals, has less symmetry than the given structure, and so adds to any difference between polarisations. Domains, or warmth, would average that part out. With uranium, spin–orbit coupling could lower the edge by anything from almost nothing to about 1.2 eV, and no value from this spectrum is corrected for that. If p, d or f levels of uranium form a band edge, spin–orbit coupling mixes them, which can brighten a weak or forbidden transition, though not one that parity forbids. r²SCAN+rVV10 misplaces the f levels of La and uranium, so the transitions from or to them are unreliable.", "The remaining notes are on the crystal's structure and ground state.", "The magnetic order is undecided, since an order that lay near or below parallel spins in rougher runs has no final run on this structure."]}, "run_times": {"this_property": ["HSE06 single point with band energies, 2 runs (12 atoms, 3×3×3 k-mesh, bands at 10 k-points, spin-polarised): 28 to 98 min each on 16 vCPUs (Intel Xeon).", "PBEsol+U single point, 2 runs (12 atoms, 8 k-points, spin-polarised): 33 s to 1.9 min each on 4 vCPUs (Intel Xeon).", "PBEsol+U search for the lowest filling of the orbitals (12 atoms, 8 k-points, spin-polarised, light settings): 5.9 min on 4 vCPUs (Intel Xeon).", "r²SCAN+rVV10 single point with independent-particle optics, with its SCF unconverged (12 atoms, 100 k-points, 104 empty bands, spin-polarised): 6.8 min on 16 vCPUs (Intel Xeon).", "r²SCAN+rVV10 single point with independent-particle optics (12 atoms, 100 k-points, 104 empty bands, k·p interpolation between the k-points, spin-polarised): 24 min on 32 vCPUs (Intel Xeon).", "r²SCAN+rVV10 single point with independent-particle optics (12 atoms, 100 k-points, 1 k-point for the optics, 53 empty bands, spin-polarised): 5.3 min on 16 vCPUs (AMD EPYC).", "Together these used 50 vCPU-hours."]}}